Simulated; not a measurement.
{"material": "Ni₃Ga", "family": "compounds of solder joints and wire bonds", "design": {"compound": "Ni3Ga", "pad": "Ni", "solder": "Ga"}, "formula": "Ni3Ga", "started_from": "a structure of the plain compound from a list of calculated crystals, which a learned potential may have relaxed", "space_group_of_that_start": "Pm-3m", "method": "r²SCAN, at 0 K, with the cell and atoms relaxed and without spin–orbit coupling", "check_against_measurements": {"summary": "For plain compounds the change of volume passed its check against diffraction, where differences between two missed by 1.6 percentage points (root mean square, 106 crystals), or 2.1 for those of Fe and Co (19). Differences in the heat missed calorimetry's by 11 kJ for each mole of atoms on 44 crystals, and by 9 on 8 of Fe and Co. Young's modulus was compared with measurements on 15, one of them calculated in another structure, while Fe₃Al, tried later, gave no value. The energy above rivals is unchecked.", "properties": {"change of volume": {"bar": "met", "least_change_taken_as_resolved": "2.2 percentage points"}, "heat of reaction": {"bar": "missed, with an error in a change of 11 kJ for each mole of atoms, against a bar of 8 and 27 for predicting no change", "least_change_taken_as_resolved": "11.1 kJ/mol of atoms"}, "Young's modulus": {"bar": "missed, with an error in a ratio of a factor of 1.33, against a bar of 1.22 and 1.58 for predicting no change", "least_change_taken_as_resolved": "34%"}}}, "warnings": "The compound is in the lowest of the ordered structures that were tried, which isn't always the one that is known, and it may form only when hot or under pressure. Most measured compounds of Cu, Ni, Fe and Co give out more heat than is calculated, so a positive heat needn't mean that one doesn't form. The rivals are the elements and a list of binary compounds, calculated in the same way, with no solid solutions or ternary compounds. Phonons aren't tested.", "volume_change_on_forming_from_the_solid_elements_percent": -12.64, "heat_of_formation_kJ_per_mole_of_atoms": -26.84, "energy_above_its_rivals_kJ_per_mole_of_atoms": -3.75, "rivals_lowest_mixture_by_shares_of_the_atoms": {"Ni": 0.333, "Ni5Ga3": 0.667}, "largest_move_of_an_atom_on_relaxing_angstrom": 0.0, "largest_strain_of_the_cells_shape_percent": 0.0, "passes_the_test_of_stability": true, "test_of_stability": "On relaxing, no atom moves by over 0.6 Å and the cell's shape strains by at most 12%. The crystal also lies at most 5 kJ for each mole of atoms above its rivals, or, if the compound without additives already lies above its own rivals, at most 5 kJ more than that.", "volume_cubic_angstrom_per_atom": 11.082, "density_g_per_cm3": 9.208, "structure_before_relaxing": {"cell_angstrom": [[3.5708, 0.0, 0.0], [0.0, 3.5708, 0.0], [0.0, 0.0, 3.5708]], "symbols": ["Ga", "Ni", "Ni", "Ni"], "fractional_positions": [[0.0, 0.0, 0.0], [0.5, 0.0, 0.5], [0.0, 0.5, 0.5], [0.5, 0.5, 0.0]]}, "structure_after_relaxing": {"cell_angstrom": [[3.5391, 0.0, 0.0], [0.0, 3.5391, 0.0], [0.0, 0.0, 3.5391]], "symbols": ["Ga", "Ni", "Ni", "Ni"], "fractional_positions": [[0.0, 0.0, 0.0], [0.5, 0.0, 0.5], [0.0, 0.5, 0.5], [0.5, 0.5, 0.0]]}, "hill_moduli_GPa": {"young": 237.5, "bulk": 203.1, "shear": 91.0}, "elastic_constants_in_the_relaxed_structures_axes_GPa": [[271.1, 169.0, 169.0, 0.0, 0.0, 0.0], [169.0, 271.1, 169.0, 0.0, 0.0, 0.0], [169.0, 169.0, 271.1, 0.0, 0.0, 0.0], [0.0, 0.0, 0.0, 133.9, 0.0, 0.0], [0.0, 0.0, 0.0, 0.0, 133.9, 0.0], [0.0, 0.0, 0.0, 0.0, 0.0, 133.9]], "elasticity": "Voigt order xx, yy, zz, yz, xz, xy, with engineering shears, from stresses under strains of about 1% with the atoms relaxed. The moduli are Hill's means for random grains.", "moments_from_a_parallel_start_bohr_magnetons": [-0.03, 0.38, 0.38, 0.38], "run_times": ["r²SCAN relaxation of the cell, 2 runs (4 atoms): 37 to 40 s each on 4 vCPUs (AMD EPYC).", "r²SCAN relaxation in a strained cell, 2 runs (4 atoms): 28 to 166 s each on 16 vCPUs (AMD EPYC, Intel Xeon).", "r²SCAN relaxation in a strained cell (4 atoms): 88 s on 4 vCPUs (AMD EPYC)."]}